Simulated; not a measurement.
{"series": "cyclo[CCCHCHCH]* → CHCHCCCH* on CoSi(100)", "what_changes": "the layer that covers the face", "about": "These values are gathered from the members' own records, and the series may have further members that aren't given here. A pair of members is compared in the methods that have both. The methods disagree on it if two put it in opposite orders, each by more than any stated margin, and it's otherwise too close to tell if one is within that margin. Signs are counted likewise. A percentage is null where the mean size is within the margin. Agreement between methods doesn't show that they're right.", "quantities": [{"quantity": "the top above the reactants, in eV", "methods_and_checks": ["Plane-wave PAW DFT. rev-vdW-DF2 made the structures and vibrations, from starts that learned potentials proposed, and r²SCAN+rVV10, optB88-vdW and RPBE are single points on those structures. optB88-vdW is close kin to rev-vdW-DF2, so their agreement shows little. RPBE has no dispersion, so it binds large fragments too weakly, to the slab and to each other. A star marks what is adsorbed. Energies are electronic, with no zero-point energy unless they say so. PET-MAD ran with D3 dispersion. A covered cell keeps its whole layer, and no barrier to getting through that is counted. Against 15 barriers of small molecules on Ru, Rh, Ir and NiAl, derived from measurements (three are those of functionals that match molecular beams, one of them RPBE), the mean absolute error was 0.41 eV (46% of the mean size) in rev-vdW-DF2, 0.50 (55%) in r²SCAN+rVV10, 0.35 (39%) in optB88-vdW and 0.16 (18%) in RPBE. On average rev-vdW-DF2 put the 7 from the gas 0.56 eV (77%) too low, the 5 splittings on the surface 0.29 eV (31%) too low and the 3 recombinations 0.28 eV (22%) too high. In rev-vdW-DF2, 29 differences between them of over 0.2 eV (0.87 on average) were 58% off, and 86% had the right sign. So rev-vdW-DF2 missed our pass mark (0.2 eV and 25%, with differences under 50% off and 85% right in sign). RPBE met it. Trends between faces are barely tested. No measured case had a halogen, a precursor or a large ligand, or was on Mo or a silicide. That check is of clean faces. Among spectators only two values were checked, water's binding among O on Ru and CO's barrier to burning among O on Rh (with 0.44 of a layer, against the measured 0.5), and the mean absolute error was 0.18 eV (20% of the mean size) in rev-vdW-DF2, 0.33 (37%) in r²SCAN+rVV10, 0.18 (21%) in optB88-vdW and 0.27 (30%) in RPBE. These are too few for a pass."], "members": [{"member": "none", "rev-vdW-DF2": 1.25, "r²SCAN+rVV10": 1.3, "optB88-vdW": 1.31, "RPBE": 1.34}, {"member": "Si*, 19 in the cell, or 16.2 a nm²", "note": "Its own record lists doubts. ", "rev-vdW-DF2": 2.34, "r²SCAN+rVV10": 2.57, "optB88-vdW": 2.26, "RPBE": 2.67}], "agreement": {"margin": 0.05, "all methods but RPBE": {"on_each_member's_sign": {"agree": 2, "disagree": 0}, "on_each_pair's_order": {"agree": 1, "disagree": 0}}, "all methods": {"on_each_member's_sign": {"agree": 2, "disagree": 0}, "on_each_pair's_order": {"agree": 1, "disagree": 0}}, "r²SCAN+rVV10 against rev-vdW-DF2": {"on_each_member's_sign": {"agree": 2, "disagree": 0}, "on_each_pair's_order": {"agree": 1, "disagree": 0}, "mean_difference": 0.14, "mean_absolute_difference_as_percent_of_the_mean_size": 7.8, "mean_absolute_difference_in_changes_between_members_as_percent_of_their_mean_size": 16.5}, "optB88-vdW against rev-vdW-DF2": {"on_each_member's_sign": {"agree": 2, "disagree": 0}, "on_each_pair's_order": {"agree": 1, "disagree": 0}, "mean_difference": -0.01, "mean_absolute_difference_as_percent_of_the_mean_size": 3.9, "mean_absolute_difference_in_changes_between_members_as_percent_of_their_mean_size": 12.8}, "RPBE against rev-vdW-DF2": {"on_each_member's_sign": {"agree": 2, "disagree": 0}, "on_each_pair's_order": {"agree": 1, "disagree": 0}, "mean_difference": 0.21, "mean_absolute_difference_as_percent_of_the_mean_size": 11.7, "mean_absolute_difference_in_changes_between_members_as_percent_of_their_mean_size": 22.0}}}]}